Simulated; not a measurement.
{"formula": "NbCo5", "space_group": "F-43m", "property": "Bader charges", "method": {"name": "r²SCAN, with Bader's analysis of the density", "program": "our DFT code", "known_error": "In our tests on over 100 crystals, our DFT code's and VASP's mean charges of an element differed by 0.01 e in the median, and by about 0.3 e at most, in perchlorates, where our DFT code's match a calculation with all the electrons."}, "notes": ["Sites are numbered by element in the order of the structure's list, and are given only where an element's atoms differ by 0.05 e or more.", "A Bader charge is not an oxidation state: in a salt it's usually smaller, and in an alloy it also counts how the atoms share the space.", "Our own script averages the atoms' charges, and gives any maximum of the density on a bond between two like atoms of a non-metal or metalloid to those atoms.", "Electrons between the atoms, as in an electride, count as an atom's unless the density has a maximum there.", "The remaining notes are on the crystal's structure and ground state.", "r²SCAN puts the magnetic metals Cr, Fe and Co too low in energy beside many of their compounds, so one that has been made can seem unstable, most of all where that element is among its competing phases.", "r²SCAN can give a metal moments that are too large, or that the real one lacks, and can choose the wrong order."], "structure": {"cell": {"a": 6.603}, "sites": [["Nb", "4a", 0, 0, 0], ["Co", "4c", 0.25, 0.25, 0.25], ["Co", "16e", 0.6242, 0.6242, 0.6242]], "relaxed_in": "r²SCAN", "starting_structure": "a calculated one from the Alexandria database"}, "values": {"mean_charges_e": {"Nb": 1.22, "Co": -0.24}, "charges_of_unlike_sites_e": {"Co1": -0.04, "Co2": -0.29}, "mean_basin_volumes_Å3": {"Nb": 13.3, "Co": 11.7}}, "ground_state": {"method": "r²SCAN", "program": "our DFT code", "energy_above_hull_meV_per_atom": 47, "magnetic_order": "ferrimagnetic"}, "run_times": {"this_property": ["Our DFT code, r²SCAN single point with Bader charges (6 atoms, 11×11×11 k-mesh, spin-polarised): 79 s on 4 vCPUs (Intel Xeon)."]}}